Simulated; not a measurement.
{"formula": "CaRh4B4", "space_group": "P4_2/n", "property": "Bader charges", "method": {"name": "r²SCAN, with Bader's analysis of the density", "program": "our DFT code", "known_error": "In our tests on over 100 crystals, our DFT code's and VASP's mean charges of an element differed by 0.01 e in the median, and by about 0.3 e at most, in perchlorates, where our DFT code's match a calculation with all the electrons."}, "notes": ["A Bader charge is not an oxidation state: in a salt it's usually smaller, and in an alloy it also counts how the atoms share the space.", "Our own script averages the atoms' charges, and gives any maximum of the density on a bond between two like atoms of a non-metal or metalloid to those atoms.", "Electrons between the atoms, as in an electride, count as an atom's unless the density has a maximum there."], "values": {"mean_charges_e": {"Ca": 1.46, "Rh": -0.34, "B": -0.02}, "mean_basin_volumes_Å3": {"Ca": 12.8, "Rh": 16.1, "B": 8.5}}, "structure": {"origin_choice": 2, "cell": {"a": 7.433, "c": 4.03}, "sites": [["Ca", "2a", 0.25, 0.25, 0.25], ["Rh", "8g", 0.1007, 0.6352, 0.1401], ["B", "8g", 0.0429, 0.9128, 0.1414]], "relaxed_in": "r²SCAN", "starting_structure": "a calculated one from the Alexandria database"}, "ground_state": {"method": "r²SCAN", "program": "our DFT code", "energy_above_hull_meV_per_atom": 11, "magnetic_order": "none"}, "run_times": {"this_property": ["Our DFT code, r²SCAN single point with Bader charges (18 atoms, 400 k-points): 27 s on 16 vCPUs (AMD EPYC)."]}}